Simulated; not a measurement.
{"formula": "MgCuAl4", "space_group": "Cmcm", "property": "electric field gradients and quadrupole couplings", "method": {"name": "r²SCAN", "program": "dft", "known_error": "In our tests on 74 crystals, 83 quadrupole couplings of various elements lay typically 10% from the measured ones, and within 25% four times in five, though small ones can be far off."}, "notes": ["The gradients are for atoms at rest. Vzz is the tensor's principal value of largest size. A coupling is the size of eQVzz/h, for the isotope's tabulated quadrupole moment Q (Stone, IAEA, INDC(NDS)-0833, 2021). A site's number counts its element's sites in the structure's order."], "caution": "Some of these results are doubtful; see the notes after them.", "values": {"sites": {"Mg": {"Vzz_1e21_V_per_m2": 1.3, "asymmetry": 0.72, "isotope": "25Mg", "quadrupole_coupling_size_MHz": 6.27, "highest_NQR_line_MHz": 1.74}, "Cu": {"Vzz_1e21_V_per_m2": 0.94, "asymmetry": 0.0, "Vzz_axis": "along b (towards a neighbouring Al)", "isotope": "63Cu", "quadrupole_coupling_size_MHz": 4.98, "highest_NQR_line_MHz": 2.49}, "Al1": {"Vzz_1e21_V_per_m2": -2.26, "asymmetry": 0.55, "isotope": "27Al", "quadrupole_coupling_size_MHz": 8.03, "highest_NQR_line_MHz": 2.29}, "Al2": {"Vzz_1e21_V_per_m2": -1.82, "asymmetry": 0.71, "isotope": "27Al", "quadrupole_coupling_size_MHz": 6.45, "highest_NQR_line_MHz": 1.79}, "Al3": {"Vzz_1e21_V_per_m2": -1.09, "asymmetry": 0.5, "isotope": "27Al", "quadrupole_coupling_size_MHz": 3.86, "highest_NQR_line_MHz": 1.11}}}, "structure": {"cell": {"a": 3.906, "b": 14.506, "c": 7.078}, "sites": [["Mg", "4c", 0, 0.3765, 0.25], ["Cu", "4c", 0, 0.7392, 0.25], ["Al", "4a", 0, 0, 0], ["Al", "4c", 0, 0.5705, 0.25], ["Al", "8f", 0, 0.184, 0.0576]], "relaxed_in": "r²SCAN", "starting_structure": "a calculated one from the Alexandria database"}, "ground_state": {"method": "r²SCAN", "program": "dft", "energy_above_hull_meV_per_atom": 49, "magnetic_order": "none"}, "notes_on_the_results": {"notes": ["By Löwdin's projections, Cu's d orbitals hold 9.70 electrons, and dxy + dx²−y² − (dxz + dyz)/2 − dz² is −0.01, with z along the axis of Vzz. These counts move charge from anions to cations, so they compare only between sites with like neighbours, and to about 0.03 electron. A positive imbalance makes Vzz more positive, but uneven p orbitals, which aren't counted, often outweigh it.", "At Mg, Al1, Al2 and Al3, a coarser mesh of k-points may change the gradient by up to a quarter, or by 0.04 × 10²¹ V/m² where it is small.", "The remaining notes are on the crystal's structure and ground state.", "The crystal's relaxation began in space group P2_1/m with 12 atoms in the primitive cell, and ended within 0.03 Å of the higher symmetry of space group Cmcm."]}, "run_times": {"this_property": ["r²SCAN single point with electric field gradients, 2 runs (12 atoms): 10 s (504 k-points) and 18 s (980 k-points) on 16 vCPUs (AMD EPYC).", "r²SCAN single point (12 atoms, 504 k-points): 13 s on 16 vCPUs (AMD EPYC).", "Together these used 11 vCPU-minutes."]}}